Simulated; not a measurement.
{"formula": "C5H10N2O7P2", "space_group": "P-1", "property": "band gap", "method": {"name": "HSE06, without phonons or spin–orbit coupling, but for the values that name the coupling", "program": "dft", "known_error": "In our tests on crystals of molecules or rare-gas atoms, HSE06's gap was 2 to 4.6 eV narrower than our G₀W₀'s and 3.8 narrower than one measured band gap, though 0.3 above one edge of absorption."}, "notes": ["HSE06's band edges were sought on its k-mesh, at points where the ground state's bands lie at or near their edges, and where its own levels pointed to a narrower gap. So a place that symmetry doesn't fix is usually taken from those bands, and is only rough.", "Coordinates of k are in the reciprocal axes of the conventional cell."], "values": {"band_gap_eV": 6.13, "gap_type": "indirect", "valence_top_at": "Γ", "conduction_bottom_at": "zone-boundary point k = (0, 0, 0.5)", "least_direct_gap_eV": 6.17, "least_direct_gap_at": "near k = (0.03, 0.1, 0.17)", "band_gap_with_spin_orbit_eV": 6.13}, "structure": {"cell": {"a": 8.105, "b": 8.303, "c": 8.529, "alpha": 115.55, "beta": 92.33, "gamma": 112.78}, "sites": [["C", "2i", 0.0983, 0.3641, 0.2197], ["C", "2i", 0.2136, 0.1347, 0.0055], ["C", "2i", 0.2273, 0.5893, 0.3254], ["C", "2i", 0.2743, 0.2052, 0.2893], ["C", "2i", 0.3061, 0.0342, 0.0207], ["H", "2i", 0.0137, 0.3251, 0.0947], ["H", "2i", 0.0083, 0.3261, 0.3024], ["H", "2i", 0.117, 0.4132, 0.8999], ["H", "2i", 0.1585, 0.1397, 0.8915], ["H", "2i", 0.2369, 0.5649, 0.5442], ["H", "2i", 0.2793, 0.2654, 0.4306], ["H", "2i", 0.3199, 0.9946, 0.5693], ["H", "2i", 0.3447, 0.9316, 0.9202], ["H", "2i", 0.4071, 0.0223, 0.2504], ["H", "2i", 0.4072, 0.4732, 0.8531], ["P", "2i", 0.0745, 0.7127, 0.357], ["P", "2i", 0.4057, 0.6679, 0.2101], ["O", "2i", 0.0112, 0.6988, 0.1732], ["O", "2i", 0.0838, 0.3887, 0.5828], ["O", "2i", 0.194, 0.9385, 0.4844], ["O", "2i", 0.3159, 0.5612, 0.0109], ["O", "2i", 0.322, 0.6471, 0.499], ["O", "2i", 0.4545, 0.4058, 0.7494], ["O", "2i", 0.5008, 0.1068, 0.7027], ["N", "2i", 0.194, 0.2393, 0.1746], ["N", "2i", 0.3426, 0.0812, 0.1975]], "relaxed_in": "r²SCAN+rVV10", "starting_structure": "a measured one from the Crystallography Open Database"}, "ground_state": {"method": "r²SCAN+rVV10", "program": "dft", "energy_above_hull_meV_per_atom": 211, "band_gap_eV": 4.94, "magnetic_order": "none"}, "notes_on_the_results": {"notes": ["Spin–orbit coupling doesn't change the gap in r²SCAN on this structure, and so is taken not to change HSE06's."]}, "run_times": {"this_property": ["HSE06 single point with band energies (52 atoms, 12 k-points, bands at 7 k-points): 26 s on 16 vCPUs (Intel Xeon).", "r²SCAN single point, 2 runs (52 atoms): 10 s (3×3×3 k-mesh) and 23 s (100 k-points) on 16 vCPUs (AMD EPYC).", "r²SCAN single point with band energies, 3 runs (52 atoms, 3×3×3 k-mesh): from 8 s (bands at 15 k-points) to 23 s (bands at 119 k-points) on 16 vCPUs, summing to 45 s.", "r²SCAN+SOC single point with band energies (52 atoms, 3×3×3 k-mesh, with a search for the band edges over many further k-points): 22 s on 16 vCPUs (Intel Xeon).", "Together these used 34 vCPU-minutes.", "Of these, the runs added for a study of the band edges with spin–orbit coupling (methods run: r²SCAN, r²SCAN+SOC) used 27 vCPU-minutes.", "A calculation may also rest on runs that weren't added for it."]}}